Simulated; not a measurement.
{"formula": "MoNiRh", "space_group": "Imm2", "property": "orbital make-up of the electronic states", "method": {"name": "r²SCAN, with Löwdin's projections of the states", "program": "our DFT code", "known_error": "In our tests on 61 crystals, our DFT code and VASP agreed within 0.05 eV on a centre and 1 point on a share nine times in ten, but another choice of orbitals often changes a share by 10 to 60% of itself, and typically moves a centre by 0.1 eV, or by 0.3 for an early metal's d and 0.7 for a metal's p."}, "notes": ["Our DFT code projects the states on free atoms' orbitals, made orthogonal by Löwdin's method, and our own script averages over energy, so counts and shares are approximate.", "A shell's centre is the mean energy of the middle 80% of its filled states, over all its element's atoms, and its marks are the means around their 10% and 90% points. Its count includes its share of the bonds, so a formally empty shell has one too.", "Energies are from the Fermi level, and states are counted down to −12 eV, or −17 for Mo 4d. A shell may have gaps between its marks, so its centre is a mean and needn't be a level. Weight in a distant band can pull a mark far out, and the centre too.", "Densities of states are of both spins, and are converged to about 5%, except beside narrow peaks and in dips. Those at the Fermi level are averaged over about 0.1 eV, so beside a steep edge they take in its tail.", "The rest of the states lies in shells that aren't named, such as most elements' outer s, or in no orbital, as between the atoms. Most metals' empty p shells aren't projected on, so their neighbours' counts and shares take in part of that weight."], "structure": {"cell": {"a": 2.683, "b": 3.719, "c": 7.939}, "sites": [["Mo", "2a", 0, 0, 0], ["Ni", "2a", 0, 0, 0.3366], ["Rh", "2a", 0, 0, 0.6724]], "relaxed_in": "r²SCAN", "starting_structure": "a calculated one from the Alexandria database"}, "values": {"filled_shells": {"Mo 4d": {"electrons_per_atom": 5.2, "centre_eV": -2.97, "lower_mark_eV": -5.2, "upper_mark_eV": -0.7}, "Ni 3d": {"electrons_per_atom": 8.8, "centre_eV": -1.89, "lower_mark_eV": -3.9, "upper_mark_eV": -0.6}, "Rh 4d": {"electrons_per_atom": 8.2, "centre_eV": -3.17, "lower_mark_eV": -5.1, "upper_mark_eV": -0.8}}, "states_at_the_fermi_level_per_eV_per_atom": 0.71, "mean_states_per_eV_per_atom_in_ranges_from_the_fermi_level": {"−1.5 to 0 eV": 1.47, "−0.3 to 0 eV": 0.82, "0 to 0.3 eV": 0.67, "0 to 1.5 eV": 0.71}, "shares_at_the_fermi_level_percent": {"Mo 4d": 35, "Ni 3d": 32, "Rh 4d": 22, "the rest": 11}, "states_at_the_fermi_level_per_eV_per_atom_of_its_element": {"Mo 4d": 0.75, "Ni 3d": 0.69, "Rh 4d": 0.47}}, "ground_state": {"method": "r²SCAN", "program": "our DFT code", "energy_above_hull_meV_per_atom": 19, "magnetic_order": "none"}, "notes_on_the_results": {"notes": ["Within 1.5 eV of the Fermi level the density of states, per eV and atom and averaged over about 0.1 eV, is highest (1.99) at −0.90 eV. Within 1.5 eV of the Fermi level it is lowest (0.62) at +0.40 eV."]}, "run_times": {"this_property": ["Our DFT code, r²SCAN single point with density of states (3 atoms, 14×14×14 k-mesh, 26×26×26 k-mesh for the density of states): 29 s on 16 vCPUs (AMD EPYC)."]}}